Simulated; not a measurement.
{"material": "amorphous SiO₂/largely crystalline HfO₂ with an oxide layer of 50% Nb and 50% P", "family": "dipole layers between amorphous silica and largely crystalline hafnia", "design": {"dopant": "P", "codopant": "Nb", "share": 50}, "added_cations_1e14_per_cm2": {"Nb": 3.63, "P": 3.63}, "method": "Learned potentials made this structure. NEP89 quenched the two films, and PET-MAD relaxed them, and then, with every mass set to 25 u, melted the middle of the stack at 5000 K, held it at 3200 K for 4.5 ps, cooled it to 1400 K in 9 ps and then to 100 K, and relaxed it. r²SCAN at 500 eV (PAW, Γ point, dipole correction) then relaxed it for up to 12 steps, towards 0.12 eV/Å. Atoms tagged 0 stayed where the potentials put them, and those tagged 2 moved as one body. The undoped stacks' and crystalline oxides' values were calculated beforehand in the DFT code, with the same PAW files. A threshold shift is the vacuum step of a blank, which is the same stack with a layer of HfO₂, less this stack's. In trials with P alone, no chain of bonds joined the silica to the hafnia in 3 of 16 cells. The shift of such a cell is that of two separate faces with the oxide between them, and not of a bonded gate stack.", "check_against_measurements": "This method missed its check: for six elements, differences between mean shifts were 0.32 V off, where 0.25 was allowed and predicting no change gives 0.44. That supports a large change's direction, and not its size. The other quantities are unchecked. No measured shift was compared for Nb. No measured shift was compared for P.", "limits": "There is no silicon channel, gate metal or fixed charge, and the layer was put at the interface by hand. The potentials have no explicit long-range electrostatics. PET-MAD's energies favour large dipoles more than r²SCAN's do, so it probably exaggerates differences between layers. The slab's free faces can set its gap. The melt's height is fixed by an assumed volume for each oxide, which the added thickness mostly repeats.", "note": "This is one small glass. Its step scatters from glass to glass by 0.6 to 1.2 V, depending on the layer, so only the mean of many is a prediction. A state's shares are as the DFT code divides it among the atoms, and another division would give other shares.", "zero_of_the_shifts": "The blank only adds HfO₂ to HfO₂, which should shift nothing, yet its vacuum step lies 0.26 ± 0.05 V from that of the stack with no layer, for an unknown cause. So the zero of these shifts is unsure by about that much, and those from the blank were mostly more negative than the measured ones.", "threshold_shift_of_all_cells_V": {"mean": -0.368, "standard_error": 0.099, "cells": 125, "mean_from_the_stack_with_no_layer": -0.098}, "r2SCAN": {"vacuum_step_hafnia_less_silica_eV": -2.843, "slab_gap_eV": 2.994, "highest_filled_state_shares": {"O": 0.93, "Si": 0.01, "Hf": 0.0, "P": 0.05, "Nb": 0.01}, "lowest_empty_state_shares": {"O": 0.31, "Si": 0.0, "Hf": 0.06, "P": 0.0, "Nb": 0.63}, "threshold_shift_V": 1.163, "largest_force_left_eV_per_angstrom": 0.092, "dopants": {"Nb": {"effective_coordination_number": 3.86, "oxygen_bond_angstrom": 1.879, "share_of_its_oxygens_on_Si": 0.06, "share_of_its_oxygens_on_Hf": 0.44}, "P": {"effective_coordination_number": 3.9, "oxygen_bond_angstrom": 1.538, "share_of_its_oxygens_on_Si": 0.07, "share_of_its_oxygens_on_Hf": 0.53}}, "Si_O_Si_bridges": 47, "oxygens_on_one_Si": 2, "O_O_bonds": 0}, "structure_from_the_learned_potentials": {"cell_angstrom": [10.5, 10.5, 30.0], "elements": "O O Si O O Si O Si Si O O O Si O O O O O O O O O O Si O O O O O Si Si O Si Si O O O O Si O O O O Si Si O Si Si Si O O Si Si O Si O O O Si O O O Si O Si O O Si O O O Si O O Hf O O O Hf O Hf O O O O O O Hf O O Hf O O O O O Hf O Hf O Hf O Hf O Hf Hf O Hf Hf Hf O Hf O O Hf O O Hf O Hf O Hf O O O O O O O O Hf Hf O Hf O O O O Hf O Hf O O O O O P P P O Nb O Nb O O O O O P Nb O O O O O O O O Nb O O O", "tags": "1011100100000111101111000110011001011110001000101000001011010010000110101212212112111221121111211222112222122221212121221122122111121112222112121111111111111111111111111111", "positions_angstrom": [[6.846, 7.754, 11.278], [4.267, 9.809, 8.678], [2.371, 1.638, 11.58], [8.471, 5.993, 13.739], [0.8, 2.029, 11.668], [1.011, 0.326, 6.63], [6.202, 9.382, 6.757], [7.908, 0.262, 11.848], [4.406, 6.244, 7.099], [1.91, 1.123, 5.529], [3.037, 5.492, 7.49], [6.726, 3.792, 5.069], [10.164, 8.204, 6.518], [1.211, 6.562, 9.75], [9.08, 1.056, 12.64], [2.655, 0.268, 12.439], [8.892, 3.305, 11.262], [7.624, 4.59, 7.488], [2.357, 9.23, 10.34], [6.925, 9.881, 12.814], [3.242, 2.912, 12.182], [2.788, 1.244, 10.027], [8.337, 10.475, 7.748], [10.288, 6.881, 9.059], [7.386, 8.302, 8.796], [1.741, 4.021, 9.186], [8.53, 9.698, 10.774], [5.408, 3.419, 7.351], [9.9, 5.67, 8.053], [3.096, 9.327, 11.786], [5.962, 8.666, 12.276], [10.489, 1.35, 7.336], [3.357, 1.663, 6.056], [1.911, 5.224, 10.259], [8.288, 2.269, 6.416], [1.443, 4.792, 11.78], [3.51, 5.229, 10.704], [3.613, 5.484, 13.333], [8.019, 8.231, 10.282], [9.252, 4.658, 5.566], [2.946, 2.609, 7.336], [0.332, 9.541, 5.904], [4.708, 9.386, 11.551], [2.288, 4.052, 7.665], [7.985, 3.82, 6.097], [8.599, 2.178, 9.052], [7.74, 2.697, 10.302], [4.647, 9.438, 7.136], [2.802, 10.313, 9.21], [0.233, 6.815, 5.882], [1.908, 10.267, 7.854], [6.268, 4.406, 8.34], [8.918, 1.454, 7.654], [4.84, 5.424, 5.733], [3.046, 4.536, 12.148], [10.433, 8.205, 8.132], [2.841, 7.984, 12.654], [6.612, 3.766, 9.789], [7.622, 9.087, 7.411], [9.194, 7.127, 10.21], [4.16, 0.255, 6.283], [5.475, 5.844, 8.308], [9.865, 2.462, 12.276], [4.175, 7.852, 6.889], [10.364, 5.351, 6.521], [8.543, 8.26, 6.358], [1.026, 4.237, 6.664], [3.839, 7.081, 13.572], [5.35, 7.639, 13.373], [4.233, 2.712, 5.139], [7.063, 1.413, 11.036], [5.255, 3.833, 5.754], [8.098, 7.753, 21.028], [6.667, 0.758, 24.87], [7.008, 2.398, 20.837], [6.67, 4.258, 24.88], [1.416, 0.756, 24.871], [8.167, 0.812, 21.05], [2.712, 9.499, 24.502], [0.707, 6.635, 19.098], [7.092, 5.973, 20.757], [9.437, 2.506, 23.111], [5.576, 0.778, 21.228], [2.514, 5.716, 16.608], [8.682, 5.936, 19.38], [9.109, 7.758, 24.923], [6.715, 6.005, 22.919], [4.283, 4.334, 19.652], [8.471, 2.396, 18.857], [6.712, 9.508, 22.913], [1.74, 6.099, 20.795], [0.408, 9.496, 19.429], [0.417, 0.728, 21.332], [3.425, 7.531, 15.08], [6.716, 2.514, 22.917], [5.868, 2.24, 19.134], [0.603, 6.312, 17.084], [1.464, 6.002, 22.919], [2.714, 2.502, 24.504], [6.668, 7.759, 24.872], [6.99, 9.5, 20.783], [10.322, 4.543, 17.791], [7.963, 9.505, 24.497], [4.184, 9.501, 23.111], [0.05, 0.756, 23.397], [7.964, 2.504, 24.501], [5.608, 7.662, 21.176], [7.964, 6.005, 24.504], [2.713, 6.0, 24.506], [0.049, 7.755, 23.398], [3.857, 7.752, 24.929], [4.281, 0.622, 19.53], [3.862, 4.25, 24.931], [2.893, 0.71, 21.049], [5.298, 7.752, 23.401], [0.32, 7.741, 21.31], [4.186, 6.002, 23.118], [9.755, 0.666, 19.672], [1.416, 7.752, 24.874], [0.053, 4.255, 23.401], [3.271, 6.0, 19.37], [1.787, 9.471, 20.846], [9.108, 0.752, 24.922], [9.435, 9.506, 23.105], [5.865, 5.937, 19.092], [3.856, 0.747, 24.924], [1.466, 2.512, 22.917], [3.151, 9.466, 19.235], [0.219, 4.515, 21.028], [5.588, 4.224, 21.19], [4.337, 7.81, 19.532], [5.303, 4.254, 23.405], [6.658, 2.096, 16.725], [1.868, 2.485, 20.868], [0.382, 2.501, 19.538], [4.189, 2.505, 23.117], [1.462, 9.503, 22.915], [9.112, 4.253, 24.924], [5.298, 0.752, 23.399], [8.097, 4.081, 20.842], [9.591, 7.868, 19.611], [1.419, 4.255, 24.879], [7.103, 3.492, 13.851], [9.436, 6.005, 23.115], [5.335, 5.712, 15.5], [4.349, 7.38, 17.399], [3.095, 7.16, 16.527], [9.566, 7.032, 14.095], [8.362, 8.456, 16.432], [4.416, 1.302, 17.467], [8.568, 1.382, 16.933], [8.407, 9.576, 19.296], [6.266, 5.846, 16.915], [7.095, 7.698, 16.827], [10.388, 6.285, 15.196], [9.12, 2.558, 15.752], [8.734, 8.164, 14.953], [9.52, 7.922, 17.331], [5.461, 2.386, 17.59], [8.484, 4.171, 14.553], [5.044, 3.88, 17.562], [8.109, 9.968, 16.441], [3.334, 2.556, 19.442], [10.112, 0.799, 17.639], [9.97, 3.444, 13.556], [7.776, 4.932, 16.382], [1.887, 7.987, 16.966], [2.916, 7.772, 21.078], [9.624, 4.072, 19.434], [2.795, 4.31, 21.129], [5.64, 9.501, 19.309], [10.266, 7.712, 13.023]]}, "structure_after_r2SCAN": {"cell_angstrom": [10.5, 10.5, 30.0], "elements": "O O Si O O Si O Si Si O O O Si O O O O O O O O O O Si O O O O O Si Si O Si Si O O O O Si O O O O Si Si O Si Si Si O O Si Si O Si O O O Si O O O Si O Si O O Si O O O Si O O Hf O O O Hf O Hf O O O O O O Hf O O Hf O O O O O Hf O Hf O Hf O Hf O Hf Hf O Hf Hf Hf O Hf O O Hf O O Hf O Hf O Hf O O O O O O O O Hf Hf O Hf O O O O Hf O Hf O O O O O P P P O Nb O Nb O O O O O P Nb O O O O O O O O Nb O O O", "tags": "1011100100000111101111000110011001011110001000101000001011010010000110101212212112111221121111211222112222122221212121221122122111121112222112121111111111111111111111111111", "positions_angstrom": [[6.818, 7.667, 11.294], [4.267, 9.809, 8.678], [2.333, 1.572, 11.61], [8.278, 5.573, 14.075], [0.756, 1.935, 11.727], [1.011, 0.326, 6.63], [6.202, 9.382, 6.757], [7.831, 0.19, 11.847], [4.406, 6.244, 7.099], [1.91, 1.123, 5.529], [3.037, 5.492, 7.49], [6.726, 3.792, 5.069], [10.164, 8.204, 6.518], [1.202, 6.545, 9.769], [9.02, 0.932, 12.655], [2.644, 0.204, 12.462], [8.854, 3.212, 11.335], [7.624, 4.59, 7.488], [2.349, 9.171, 10.353], [6.849, 9.808, 12.819], [3.187, 2.857, 12.213], [2.744, 1.19, 10.059], [8.337, 10.475, 7.748], [10.288, 6.881, 9.059], [7.386, 8.302, 8.796], [1.729, 4.002, 9.183], [8.482, 9.627, 10.802], [5.408, 3.419, 7.351], [9.9, 5.67, 8.053], [3.06, 9.256, 11.819], [5.918, 8.562, 12.298], [10.489, 1.35, 7.336], [3.357, 1.663, 6.056], [1.877, 5.189, 10.269], [8.288, 2.269, 6.416], [1.389, 4.726, 11.778], [3.47, 5.19, 10.743], [3.54, 5.418, 13.369], [7.981, 8.172, 10.286], [9.252, 4.658, 5.566], [2.946, 2.609, 7.336], [0.332, 9.541, 5.904], [4.662, 9.249, 11.553], [2.288, 4.052, 7.665], [7.985, 3.82, 6.097], [8.599, 2.178, 9.052], [7.725, 2.655, 10.306], [4.647, 9.438, 7.136], [2.792, 10.272, 9.221], [0.233, 6.815, 5.882], [1.908, 10.267, 7.854], [6.268, 4.406, 8.34], [8.918, 1.454, 7.654], [4.84, 5.424, 5.733], [2.983, 4.48, 12.164], [10.433, 8.205, 8.132], [2.785, 7.977, 12.797], [6.618, 3.747, 9.788], [7.622, 9.087, 7.411], [9.184, 7.101, 10.208], [4.16, 0.255, 6.283], [5.475, 5.844, 8.308], [9.812, 2.334, 12.329], [4.175, 7.852, 6.889], [10.364, 5.351, 6.521], [8.543, 8.26, 6.358], [1.026, 4.237, 6.664], [3.781, 7.006, 13.652], [5.295, 7.56, 13.428], [4.233, 2.712, 5.139], [7.03, 1.357, 11.015], [5.255, 3.833, 5.754], [8.077, 7.348, 21.302], [6.658, 0.354, 25.141], [6.995, 2.01, 21.105], [6.661, 3.854, 25.151], [1.407, 0.352, 25.142], [8.143, 0.417, 21.32], [2.702, 9.095, 24.772], [0.701, 6.25, 19.338], [7.072, 5.568, 21.021], [9.428, 2.102, 23.382], [5.554, 0.385, 21.493], [2.5, 5.389, 16.725], [8.66, 5.522, 19.662], [9.1, 7.354, 25.194], [6.706, 5.601, 23.189], [4.262, 3.932, 19.929], [8.441, 2.025, 19.134], [6.703, 9.104, 23.184], [1.719, 5.697, 21.042], [0.383, 9.099, 19.703], [0.395, 0.33, 21.602], [3.452, 7.266, 15.244], [6.707, 2.111, 23.187], [5.83, 1.877, 19.41], [0.603, 5.923, 17.309], [1.455, 5.598, 23.189], [2.705, 2.098, 24.775], [6.659, 7.355, 25.143], [6.962, 9.092, 21.048], [10.315, 4.153, 18.067], [7.954, 9.101, 24.768], [4.175, 9.097, 23.382], [0.041, 0.352, 23.668], [7.955, 2.1, 24.772], [5.583, 7.263, 21.434], [7.955, 5.601, 24.774], [2.704, 5.596, 24.777], [0.04, 7.351, 23.668], [3.848, 7.348, 25.199], [4.25, 0.22, 19.8], [3.853, 3.846, 25.201], [2.868, 0.314, 21.314], [5.289, 7.348, 23.672], [0.305, 7.326, 21.575], [4.177, 5.599, 23.389], [9.726, 0.262, 19.943], [1.407, 7.348, 25.144], [0.044, 3.852, 23.672], [3.233, 5.581, 19.602], [1.771, 9.069, 21.108], [9.099, 0.349, 25.193], [9.426, 9.102, 23.376], [5.823, 5.53, 19.371], [3.847, 0.343, 25.195], [1.457, 2.108, 23.188], [3.126, 9.066, 19.5], [0.228, 4.077, 21.29], [5.573, 3.82, 21.47], [4.309, 7.396, 19.76], [5.294, 3.851, 23.676], [6.642, 1.679, 17.018], [1.835, 2.104, 21.131], [0.36, 2.083, 19.794], [4.18, 2.101, 23.388], [1.453, 9.099, 23.185], [9.103, 3.849, 25.195], [5.289, 0.349, 23.669], [8.092, 3.682, 21.141], [9.57, 7.455, 19.876], [1.41, 3.851, 25.15], [7.054, 2.98, 14.073], [9.427, 5.601, 23.385], [5.335, 5.354, 15.692], [4.285, 7.021, 17.603], [3.069, 6.84, 16.668], [9.433, 6.559, 14.383], [8.318, 8.012, 16.721], [4.392, 0.901, 17.748], [8.533, 0.952, 17.145], [8.381, 9.164, 19.579], [6.205, 5.374, 17.146], [7.09, 7.215, 17.148], [10.236, 5.804, 15.502], [9.105, 2.042, 15.894], [8.675, 7.744, 15.236], [9.505, 7.51, 17.605], [5.435, 1.985, 17.863], [8.397, 3.714, 14.783], [5.014, 3.476, 17.798], [8.038, 9.517, 16.75], [3.293, 2.164, 19.711], [10.054, 0.402, 17.906], [9.898, 3.204, 13.698], [7.684, 4.402, 16.674], [1.843, 7.639, 17.114], [2.903, 7.361, 21.321], [9.596, 3.652, 19.682], [2.798, 3.921, 21.408], [5.613, 9.102, 19.577], [10.17, 7.171, 13.297]]}, "run_times": ["melt and quench of 2 cells with the learned potential PET-MAD, 64 runs (172 atoms): 2,159 to 6,848 s each on 4 vCPUs (AMD EPYC, Intel Xeon).", "r²SCAN relaxation, 127 runs (172 atoms): 137 to 785 s each on 16 vCPUs (AMD EPYC, Intel Xeon).", "HSE06 single point, 4 runs (172 atoms): 536 to 922 s each on 16 vCPUs (AMD EPYC, Intel Xeon)."]}